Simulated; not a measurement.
{"formula": "PbPa2Se6", "space_group": "P-31m", "property": "refractive index and optical absorption", "method": {"name": "r²SCAN with spin–orbit coupling, by independent particles, with the shift that would give HSE06's gap without the coupling, and without excitons, local fields or phonons", "program": "dft", "known_error": "In our tests it missed 15 measured gaps of compounds of Tl, Pb or Bi by 0.4 eV on average, mostly too low, and eight refractive indices were 4% too high."}, "notes": ["Each transition is smeared by 0.1 eV, which limits how well an onset is placed.", "r²SCAN misplaces the f levels of Pa, so the transitions from or to them are unreliable.", "The remaining notes are on the crystal's structure and ground state.", "Few compounds of Pa have been made, so a missing competing phase is likelier than usual.", "Without spin–orbit coupling, the gap in r²SCAN+rVV10 of a compound of Pb, Bi or Po can be far wider than the real one, as it is in PbTe and Bi₂Te₃.", "With spin–orbit coupling a gap in r²SCAN+rVV10 is usually too narrow, so it needn't be nearer the real one than the gap without."], "structure": {"cell": {"a": 7.194, "c": 6.253}, "sites": [["Pb", "1a", 0, 0, 0], ["Pa", "2d", "1/3", "2/3", 0.5], ["Se", "6k", 0.3622, 0, 0.2548]], "relaxed_in": "r²SCAN+rVV10", "starting_structure": "a calculated one from the Alexandria database"}, "values": {"refractive_index_at_long_wavelengths": 2.97, "electronic_permittivity": 8.82, "refractive_index_at_589_nm": 3.62, "refractive_index_at_589_nm_by_polarisation": {"across c": 3.76, "along c": 3.34}, "birefringence_at_long_wavelengths": 0.14, "birefringence_at_589_nm": 0.423, "abbe_number": null, "onset_of_direct_absorption_at_1_per_μm_eV": 1.43, "onset_above_band_gap_eV": 0.26, "onset_of_direct_absorption_at_10_per_μm_eV": 1.99, "direct_absorption_at_589_nm_per_μm": 15, "efficiency_of_an_ideal_solar_cell_0.5_μm_thick_by_direct_absorption_percent": 25.3}, "ground_state": {"method": "r²SCAN+rVV10", "program": "dft", "energy_above_hull_meV_per_atom": 43, "magnetic_order": "none"}, "notes_on_the_results": {"notes": ["Every transition is moved up by 0.52 eV, which without the coupling would make the least direct gap 1.46 eV, as in HSE06. The coupling narrows r²SCAN's least direct gap by 0.16 eV, to 0.78 eV, which the shift makes 1.30 eV. It narrows r²SCAN's band gap by 0.24 eV, and the same change turns the 1.41 eV in HSE06 into 1.17 eV.", "Some polarisation reaches 1 per μm at 1.37 eV, and at 1.51 eV all of them do, a spread of 0.14 eV. By axis, it is first reached at 1.51 eV across c and 1.37 eV along c.", "Up to 8 eV, the mean ε₂, smoothed by 0.1 eV, has a peak of 9.0 at 4.2 eV.", "Light of 589 nm lies above the direct gap, so the index there is the real part of a complex one, which we haven't tested and which can change fast with the wavelength. The mean index doesn't rise from 656 nm to 486, where it is 3.66 and 3.53, so it has no Abbe number.", "Sunlight (AM1.5G) offers 41.3 mA/cm² above the band gap of 1.17 eV, of which a film 500 nm thick on a mirror, with no reflection at its front, absorbs 31.5 by direct transitions. With only the radiative loss of a perfect absorber with that gap, a film's efficiency would be 25.3%.", "Without the coupling, by the same functional and shift, absorption would reach 1 per μm at 1.56 eV, which is 0.15 eV above its band gap of 1.41 eV; at 589 nm the absorption would be 5.5 per μm and the index 3.71; a film's efficiency would be 27.7%.", "HSE06's own gap with the coupling is 1.04 eV, where this spectrum takes 1.17."]}, "run_times": {"this_property": ["r²SCAN single point, 2 runs (9 atoms): 9 s (4×4×4 k-mesh) and 11 s (150 k-points) on 4 vCPUs (AMD EPYC).", "r²SCAN single point with band energies (9 atoms, 96 k-points, bands at 82 k-points): 10 s on 16 vCPUs (AMD EPYC).", "r²SCAN single point with band energies (9 atoms, 96 k-points, bands at 28 k-points): 17 s on 4 vCPUs (AMD EPYC).", "HSE06 single point with band energies (9 atoms, 80 k-points, bands at 6 k-points): 2.7 min on 16 vCPUs (AMD EPYC).", "r²SCAN+SOC single point with band energies (9 atoms, 80 k-points, with a search for the band edges over many further k-points): 13 s on 16 vCPUs (AMD EPYC).", "r²SCAN+SOC ground state and band symmetries (9 atoms, 4×4×4 k-mesh): 50 s on 16 vCPUs (AMD EPYC).", "r²SCAN+SOC single point with independent-particle optics (9 atoms, 150 k-points, 4,050-point k-mesh for the optics, 148 empty bands): 29 min on 32 vCPUs (AMD EPYC).", "r²SCAN single point with independent-particle optics (9 atoms, 150 k-points, 4,050-point k-mesh for the optics, 142 bands): 65 s on 16 vCPUs (AMD EPYC).", "r²SCAN single point with independent-particle optics (9 atoms, 150 k-points, 142 bands, k·p interpolation between the k-points): 82 s on 4 vCPUs (AMD EPYC).", "Together these used 17 vCPU-hours."]}}